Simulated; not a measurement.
{"formula": "LaCuSe2", "space_group": "P2_1/c", "property": "point defect", "of": {"defect": "Cu vacancy"}, "method": {"name": "HSE06 supercell at one k-point, with the atoms held where r²SCAN left them after a search in PBEsol, and corrected for its size", "program": "VASP 6.6.1, with our DFT code for the band gap and the permittivities, and pydefect 0.10.1 for the correction"}, "notes": ["Charges from +1 to −1 were calculated, in a supercell of 48 atoms whose images lie 10.2 Å apart. There, at one mean-value k-point, away from Γ, VASP relaxed six defect structures with PBEsol, and then, with r²SCAN, the best at each charge that the defect held. A relaxation stops, often at its first step in the second functional, once it is predicted to gain under 4 meV more in the first or 8 meV in the second, and that gain is counted. One that runs out of steps may have up to 50 meV left. The size correction (after Kumagai and Oba) uses a static permittivity of 17 to 21 by axis.", "A shallow level's depth isn't the hybrid's own, since the model takes its mass and permittivity from the study in r²SCAN.", "The remaining notes are on the crystal's structure and ground state.", "r²SCAN puts Cu's and Ag's filled d levels too high, so such a compound's gap is typically 0.6 to 1.1 eV too narrow, and can close."], "caution": "Some of these results are doubtful; see the notes after them.", "values": {"host_band_gap_eV": 1.72, "stable_charges": [0, -1], "transition_levels": [{"charges": "0/-1", "above_valence_band_eV": 0.02, "below_conduction_band_eV": 1.71, "kind": "shallow acceptor"}]}, "structure": {"cell": {"a": 6.853, "b": 7.596, "c": 7.24, "beta": 97.26}, "sites": [["La", "4e", 0.191, 0.0503, 0.2999], ["Cu", "4e", 0.4314, 0.6571, 0.452], ["Se", "4e", 0.0901, 0.7249, 0.4985], ["Se", "4e", 0.4088, 0.1144, 0.7229]], "relaxed_in": "r²SCAN", "starting_structure": "a measured one from the Crystallography Open Database"}, "ground_state": {"method": "r²SCAN", "program": "our DFT code", "energy_above_hull_meV_per_atom": 0, "magnetic_order": "none"}, "notes_on_the_results": {"notes": ["VASP then ran HSE06 on two of the defect's structures and on the perfect cell, with the atoms held. Those are the states that were stable in r²SCAN or might become so, and the hybrid hasn't tested any other charge. The valence-band top is the perfect cell's highest level, moved by r²SCAN's step from its k-point to the true top, and the gap of 1.7 eV is HSE06's by our DFT code.", "As the Fermi level rises through the gap, the defect's charge goes from 0 to −1. (0/−1) is shallow: no deeper state of its hole was found, and a hydrogen-like model with a calculated band mass of 0.43 free-electron masses binds it by roughly 0.016 eV. No positive state was found to be stable in the gap.", "Counting from the valence-band top, the study from r²SCAN's energies, in the same gap, has (0/−1) shallow, about 0.016 eV from the valence-band top by a hydrogen-like model.", "At a charge of −1, its 4 nearest Se (at first 2.46 to 2.64 Å away) move about 0.1 Å outwards, and its nearest Cu (at first 2.63 Å away) moves about 0.05 Å outwards.", "In HSE06 some of the charge is in a band at a charge of 0, so that state is left out.", "Much of the conduction-band bottom lies on La, whose 4f levels r²SCAN misplaces, so the defect's levels are less sure than usual.", "These further numbers aren't settled. A state at a charge of 0 isn't counted, since some of the charge is in a band. If it is counted, then by HSE06's own states, at 0 and −1, (0/−1) lies 0.06 eV inside the valence band. The energy of so spread a hole depends on the cell. At its one k-point, the perfect crystal's highest filled level lies 0.27 eV below the valence-band top, and the hole gains up to 0.12 eV by exchange with itself."], "on_the_method": {"known_error": "This sort of defect wasn't checked systematically, but donors' levels deeper than 0.1 eV were 0.3 eV from measured ones on average, and anion vacancies' 0.5 eV."}}, "run_times": {"this_property": ["Our DFT code, r²SCAN single point (16 atoms, 36 k-points): 19 s on 4 vCPUs (AMD EPYC).", "Our DFT code, HSE06 single point with band energies (16 atoms, 40 k-points, bands at 1 k-point): 4.7 min on 16 vCPUs (AMD EPYC).", "Our DFT code, r²SCAN single point with band energies (16 atoms, 60 k-points, bands at 4 k-points): 26 s on 4 vCPUs (AMD EPYC).", "Our DFT code, r²SCAN DFPT Γ-point phonons, permittivity and Born charges with their ground state (16 atoms, 60 k-points, further k-points of its own for the field's response): 4.2 min on 16 vCPUs (AMD EPYC).", "pydefect, finite-size charge corrections, 7 runs: 2 to 3 s each on 4 vCPUs, summing to 16 s.", "Its runs, timed or not, include those on the perfect crystal, and the semilocal search for the defect's structures."]}}